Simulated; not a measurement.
{"formula": "ThZrF8", "space_group": "P2_1/c", "property": "refractive index and optical absorption", "method": {"name": "r²SCAN by independent particles, moved to HSE06's gap, without excitons, local fields, phonons or spin–orbit coupling", "program": "dft", "known_error": "In our tests on 54 crystals with direct gaps over 1.2 eV, it missed the refractive index measured below the gap by 3% on average, while Abbe numbers were about a quarter too high, and absorption near the edge was often only half the measured."}, "notes": ["The onsets rest on HSE06's gap, which is too narrow in such halides, and leave out excitons, which lower a real edge and so take back part of that error. In our tests on five, that gap lay from 1.5 eV under the measured edge of absorption to 0.3 above it.", "Coordinates of k are in the reciprocal axes of the conventional cell.", "The remaining notes are on the crystal's structure and ground state.", "The gap of a halide in r²SCAN is typically 25 to 35% too narrow, by our tests."], "structure": {"cell": {"a": 8.264, "b": 8.557, "c": 16.435, "beta": 100.74}, "sites": [["Th", "4e", 0.1657, 0.0971, 0.3892], ["Th", "4e", 0.2782, 0.5926, 0.3221], ["Zr", "4e", 0.205, 0.2236, 0.1358], ["Zr", "4e", 0.3256, 0.7353, 0.5789], ["F", "4e", 0.0276, 0.635, 0.3752], ["F", "4e", 0.0453, 0.0903, 0.5949], ["F", "4e", 0.0485, 0.6095, 0.2209], ["F", "4e", 0.0805, 0.7222, 0.0743], ["F", "4e", 0.1608, 0.1433, 0.8513], ["F", "4e", 0.2267, 0.5134, 0.5994], ["F", "4e", 0.2331, 0.2447, 0.5148], ["F", "4e", 0.2322, 0.6408, 0.8362], ["F", "4e", 0.2443, 0.1256, 0.2513], ["F", "4e", 0.2723, 0.5708, 0.0028], ["F", "4e", 0.2929, 0.0903, 0.7111], ["F", "4e", 0.3379, 0.6331, 0.4684], ["F", "4e", 0.3459, 0.7146, 0.2007], ["F", "4e", 0.4551, 0.1326, 0.4094], ["F", "4e", 0.4576, 0.2062, 0.1466], ["F", "4e", 0.4784, 0.0882, 0.8765]], "relaxed_in": "r²SCAN", "starting_structure": "a calculated one from the Materials Project"}, "values": {"refractive_index_at_long_wavelengths": 1.55, "electronic_permittivity": 2.42, "refractive_index_at_589_nm": 1.57, "refractive_index_at_589_nm_by_polarisation": {"at 34° from c": 1.56, "along b": 1.56, "at 44° from a": 1.57}, "birefringence_at_long_wavelengths": 0.019, "birefringence_at_589_nm": 0.02, "abbe_number": 80, "onset_of_direct_absorption_at_1_per_μm_eV": 8.45, "onset_above_band_gap_eV": 0.2, "onset_of_direct_absorption_at_10_per_μm_eV": 8.86, "direct_absorption_at_589_nm_per_μm": 0, "efficiency_of_an_ideal_solar_cell_0.5_μm_thick_by_direct_absorption_percent": 0.0}, "ground_state": {"method": "r²SCAN", "program": "dft", "energy_above_hull_meV_per_atom": 0, "magnetic_order": "none"}, "notes_on_the_results": {"notes": ["Every transition is moved up by 1.62 eV, which makes the least direct gap 8.30 eV, as in HSE06. The band gap in HSE06 is 8.25 eV, and without phonons nothing is absorbed between the two.", "The transition across r²SCAN's least direct gap, at the zone-boundary point k = (0.5, 0, 0), is forbidden or nearly so: its Kane energy 2|p|²/m is under 0.01 eV. The first transition at that point whose mean Kane energy is 1 eV or more lies 0.74 eV higher.", "Some polarisation reaches 1 per μm at 8.38 eV, and at 8.48 eV all of them do, a spread of 0.10 eV. The first polarisation lies along b and the last at 48° from c, 90° apart. In between, the strongest absorption falls back to 1.2 per μm, at 8.46 eV.", "Up to 15 eV, the mean ε₂, smoothed by 0.1 eV, has peaks of 2.5 at 9.7 eV and 3.2 at 13.4 eV."]}, "run_times": {"this_property": ["HSE06 single point with band energies (80 atoms, 4 k-points, bands at 7 k-points): 2.5 min on 32 vCPUs (Intel Xeon).", "r²SCAN single point with independent-particle optics (80 atoms, 18 k-points, 731 bands, k·p interpolation between the k-points): 2.5 min on 16 vCPUs (AMD EPYC).", "r²SCAN single point with independent-particle optics (80 atoms, 18 k-points, 1 k-point for the optics, 315 empty bands): 69 s on 16 vCPUs (AMD EPYC).", "Together these used 2.3 vCPU-hours."]}}